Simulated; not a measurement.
{"formula": "MgSn2O5", "space_group": "Cmcm", "property": "Mössbauer parameters", "of": {"nucleus": "119Sn"}, "method": {"name": "r²SCAN", "program": "dft", "known_error": "In our tests its isomer shifts missed 27 measured ones by 0.12 mm/s on average, and its splittings were typically a quarter off, and too large for tin(II)."}, "notes": ["The parameters are for atoms at rest. Velocities are for the γ ray of 23.87 keV. The splitting has the sign of eQVzz, for the excited level's tabulated quadrupole moment Q of −132 mb (Stone, IAEA, INDC(NDS)-0833, 2021).", "The isomer shift is against CaSnO₃ or SnO₂, from the density at the nucleus by a straight line that is fitted to the measured shifts of 27 sites. How well it ranks similar crystals hasn't been tested.", "Spin–orbit coupling is left out, which can move the gradients at and beside Sn. In our tests it moved some heavy elements' by next to nothing, and Bi's in Bi₂Se₃ by over half.", "The remaining notes are on the crystal's structure and ground state.", "The gap in r²SCAN is typically 20 to 30% too narrow, by our tests."], "values": {"sites": {"Sn": {"isomer_shift_mm_per_s": 0.14, "quadrupole_splitting_mm_per_s": 0.45, "Vzz_1e21_V_per_m2": -5.21, "asymmetry": 0.57, "Vzz_axis": "at 54° to its shortest bond (to O)"}}}, "structure": {"cell": {"a": 3.941, "b": 10.319, "c": 10.214}, "sites": [["Mg", "4c", 0, 0.1877, 0.25], ["Sn", "8f", 0, 0.1356, 0.5666], ["O", "4c", 0, 0.7745, 0.25], ["O", "8f", 0, 0.0516, 0.1151], ["O", "8f", 0, 0.3059, 0.0642]], "relaxed_in": "r²SCAN", "starting_structure": "a calculated one from the Materials Project"}, "ground_state": {"method": "r²SCAN", "program": "dft", "energy_above_hull_meV_per_atom": 57, "magnetic_order": "none"}, "notes_on_the_results": {"notes": ["By Löwdin's projections, Sn's valence shell holds 0.83 s and 1.46 p electrons, of which the p orbital along the axis of Vzz holds 0.49 electrons, and the two across it 0.49 each on average. These counts move charge from anions to cations, so they compare only between sites with like neighbours, and to about 0.03 electron. In our tests an imbalance of under 0.2 electron followed the gradient poorly. In a few test crystals an s electron was worth about +3.6 mm/s of shift, and a p electron −0.4."]}, "run_times": {"this_property": ["r²SCAN single point with electric field gradients (16 atoms, 180 k-points): 11 s on 4 vCPUs (AMD EPYC).", "r²SCAN single point (16 atoms, 180 k-points): 16 s on 4 vCPUs (AMD EPYC).", "Together these used 1.8 vCPU-minutes."]}}